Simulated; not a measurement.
{"property": "migration barrier, by several methods", "host": "Al2O3", "host_structure": "corundum", "defect": "interstitial Pd", "charge": 0, "unpaired_electrons": 0, "definition": "The highest point of the lowest path that was found on which the guest can travel without end in at least one direction, counted from the defect's lowest form (a form is a relaxed local minimum), at a fixed charge and spin. As for diffusion in equilibrium, the path needn't pass through that form, though a guest that starts there has to get out of it first. The guest may take a host atom's site while that atom stays beside it (within 3.3 Å for the lowest form, unless the path has a lower one, and about 4.7 Å on the way, or 0.3 Å more in the larger cell). It leaves out the energy to form the defect, and any trapping at others. That path is r²SCAN's, for travel within the (0 0 1) plane. A rough first look in r²SCAN tried the charges +2, +1 and 0. This one was taken as the lowest of those over part of the gap. It needn't be the stable one at a given Fermi level.", "in_every_method": "The structures are r²SCAN's, in fixed supercells on the host's r²SCAN lattice, and the other methods' values are at those. A method shares the doubts of those that it builds on. There is no zero-point, thermal or spin–orbit term, and the two functionals have no added dispersion term. The values are for supercells with no spin polarisation, and a state with opposite moments on two parts of the defect can be lower.", "check_against_measurements": "The only measured barriers of interstitials in oxides were of H, Li and He in TiO₂, SnO₂ and In₂O₃. The methods agreed far better with each other than with those. The search can miss a lower form or path, which no later method would mend, and a measured barrier can include trapping or be along a harder direction.", "methods": [{"method": "r²SCAN", "program": "dft", "how": "Plane-wave PAW DFT, on the host's r²SCAN lattice, with the supercell fixed and all atoms free. Forms were relaxed from many starts and joined by climbing-image elastic bands, in r²SCAN at 420 eV, in 80 sites with one mean-value k-point. The search then went on from its low forms and hops in 270 sites with the Γ point. In all it took 59 relaxations and 56 bands in r²SCAN. r²SCAN's barrier is from single points on the deciding structures, at 520 eV with one mean-value k-point. Those runs were made earlier, and aren't among the times below.", "known_error": "It missed 5 measured barriers in oxides by 0.42 eV on average (at worst 1.16 too low).", "barrier_eV": 1.61}, {"method": "HSE06", "program": "dft", "how": "r²SCAN's value, plus the change from r²SCAN to HSE06 in self-consistent single points, in 80 sites at 520 eV with one mean-value k-point.", "known_error": "It missed 5 measured barriers in oxides by 0.44 eV on average (at worst 1.17 too low).", "doubts": ["Some of these results are doubtful; see the notes after them."], "barrier_eV": 1.54, "notes_on_the_results": {"doubts": ["r²SCAN's value in the smaller cell, where this and the later corrections are taken, differs from the larger cell's by 0.24 eV."]}}, {"method": "RPA+ on r²SCAN's orbitals", "program": "dft", "how": "r²SCAN's value, plus the change from r²SCAN to exact exchange with random-phase correlation and a local short-range correction, evaluated once on r²SCAN's orbitals. That is for the whole cell of 80 sites at 500 eV, without the cores' correlation, at the one k-point (½, ½, 0).", "known_error": "It missed 5 measured barriers in oxides by 0.47 eV on average (at worst 1.16 too low). Another k-point moved its change by up to 0.24 eV in a test with a small gap, and by 0.03 or less in four others.", "barrier_eV": 1.71, "each_run_with_its_scf": ["6.6 minutes on 32 vCPUs, with 14 GiB", "5.5 minutes on 32 vCPUs, with 14 GiB"]}, {"method": "RPA+ on HSE06's orbitals", "program": "dft", "how": "HSE06's value, plus the change from HSE06 to exact exchange with random-phase correlation and a local short-range correction, evaluated once on HSE06's orbitals. That is for the whole cell of 80 sites at 500 eV, without the cores' correlation, at the one k-point (½, ½, 0).", "known_error": "It missed 5 measured barriers in oxides by 0.47 eV on average (at worst 1.16 too low). Other k-points moved its change by up to 0.05 eV in five hops in Si and Ge.", "barrier_eV": 1.7, "each_run_with_its_scf": ["6.5 minutes on 32 vCPUs, with 20 GiB", "8.7 minutes on 32 vCPUs, with 20 GiB"]}, {"method": "CCSD(T) embedded in RPA+", "program": "dft", "how": "The value in RPA+ on HSE06's orbitals, plus the change when coupled cluster with singles, doubles and perturbative triples replaces it for a region around the defect, in the same cell and at the same k-point. It keeps about 8 to 11 virtual natural orbitals for each occupied one, with an MP2 correction for more. The rest of the crystal stays in RPA+.", "known_error": "It missed 5 measured barriers in oxides by 0.46 eV on average (at worst 1.13 too low). A larger region or more virtual orbitals moved it by up to 0.03 eV in five simple closed-shell hops.", "why_null": "It wasn't run, since a region of whole shells, with all the nearest neighbours of the atoms that change, would have over about 48 occupied orbitals, the limit that was set for these machines' memory.", "barrier_eV": null}], "structures": {"about": "r²SCAN's places in the smaller cell, in Å, of the atoms near the change, at the minimum and then at the saddle, where like atoms are paired by nearness. The saddle needn't lie beside the minimum, so the arrows needn't show a single hop, and an atom's periodic image may be nearer to the guest than the place that is shown.", "unit_cell_ang": [[4.759, 0.0, 0.0], [-2.379, 4.121, 0.0], [0.0, 0.0, 12.995]], "supercell_ang": [[4.759, 8.242, 0.0], [-4.759, 8.242, 0.0], [0.0, -5.495, 8.663]], "atoms": ["Pd 0.00 0.00 0.00 → -1.51 1.04 0.31", "O -1.34 2.08 1.06 → -0.86 2.50 1.56", "Al -2.16 0.90 -0.39 → -2.10 0.79 -1.88", "Al -2.06 3.56 1.91 → -2.07 3.65 1.95", "Al 0.36 2.31 0.32 → 0.42 2.31 0.34", "O -3.05 2.27 -1.11 → -3.04 2.25 -1.20", "O -2.80 -0.69 -1.07 → -2.84 -0.74 -1.21", "O -0.77 0.99 -1.61 → -0.32 0.85 -1.43", "O -3.70 0.72 -3.23 → -3.56 0.74 -3.15", "O -3.51 0.82 1.04 → -3.68 0.83 1.26", "Al -2.06 0.78 2.39 → -2.14 0.75 2.47", "O -1.37 2.39 -3.34 → -1.38 2.19 -3.20", "O -1.15 -0.65 -3.38 → -1.26 -0.51 -3.26", "O 1.39 1.01 1.23 → 1.28 0.81 1.07", "O -1.48 -0.68 1.40 → -1.35 -0.81 1.41", "Al 0.30 -0.59 -2.15 → 0.40 -0.64 -1.97", "Al 0.33 -0.66 2.15 → 0.32 -0.56 1.93", "O -0.59 3.56 3.24 → -0.48 3.73 3.51", "O -0.62 -2.02 -1.16 → -0.61 -1.92 -1.11", "O 2.04 -0.67 -1.13 → 2.00 -0.67 -1.10", "O 1.07 3.74 1.10 → 1.16 3.80 1.04", "Al -2.06 0.83 -4.08 → -2.07 0.81 -4.35", "O -2.78 2.29 3.21 → -2.74 2.32 3.26", "O -1.15 4.93 1.07 → -1.12 5.00 1.10", "O -0.40 0.69 3.28 → -0.45 0.63 3.28", "O 1.09 -2.09 1.14 → 1.06 -2.04 1.09", "O -0.42 3.46 -1.07 → -0.40 3.46 -1.08", "Al 0.33 2.19 4.09 → 0.27 2.14 3.99", "Al -4.45 2.21 0.24 → -4.36 2.12 0.25", "Al -4.45 -0.55 -1.93 → -4.50 -0.60 -1.95", "Al -2.07 -1.96 -2.41 → -2.11 -1.99 -2.44", "Al -2.08 3.60 -1.95 → -2.05 3.62 -1.90", "O -3.71 3.67 1.08 → -3.67 3.66 1.05", "Al 2.72 0.84 -0.22 → 2.72 0.82 -0.24", "Al -4.46 2.21 -2.42 → -4.49 2.26 -2.41", "Al 0.31 4.95 2.41 → 0.34 4.96 2.41", "Al -2.10 -1.96 0.27 → -2.06 -1.89 0.23", "Al 0.27 2.20 -2.46 → 0.39 2.17 -2.44", "O 1.72 2.17 -1.07 → 1.78 2.19 -1.07", "O -5.17 0.94 -1.09 → -5.16 0.91 -1.11", "O 1.98 2.34 3.28 → 1.92 2.31 3.18", "Al 0.30 4.96 -0.25 → 0.32 4.97 -0.24"]}, "run_times": ["r²SCAN single point, in the DFT code, 2 runs (81 atoms): 6 s each on 16 vCPUs (AMD EPYC).", "HSE06 single point, in the DFT code, 2 runs (81 atoms): 24 to 27 s each on 16 vCPUs (AMD EPYC).", "RPA+ single point on r²SCAN's orbitals, in the DFT code, 2 runs (81 atoms): 331 to 399 s each on 32 vCPUs (AMD EPYC).", "RPA+ single point on HSE06's orbitals, in the DFT code, 2 runs (81 atoms): 392 to 520 s each on 32 vCPUs (AMD EPYC)."]}